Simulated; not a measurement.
{"formula": "C10H16BrCuN4S2", "space_group": "C2/c", "property": "relaxed structure and formation energy", "method": {"name": "r²SCAN+rVV10", "program": "dft", "known_error": "On molecular and organic crystals with hydrogen in our tests, none with a Hubbard U, it put 14 formation energies 0.1 eV per atom below their measured enthalpies, and made volumes 5% too small, on average. Its competing phases and elements may have used any of our builds. Put on one zero, their energies agreed within 0.13 meV per atom in nine of ten, but about one magnetic run in fifty ended in another state."}, "notes": ["The hull is built from a list of measured and predicted phases of these elements, in the same method. Most of those were relaxed by a learned potential and then loosely by DFT, which in a few left the potential's cell as it was.", "In our tests the cohesive energies of 22 transition metals missed by 0.4 eV per atom on average, and a compound carries its elements' errors in proportion.", "The formation energy leaves out zero-point energy, which matters with so much hydrogen.", "The cohesive energy is relative to free atoms, and not to free molecules.", "An organic compound can lie far above the hull and still keep, since its bonds change only over high barriers.", "The groups are judged by their atoms' distances, and leave out bonds to metals.", "A label such as N1 counts that element's sites, in the structure's order.", "Our list of phases has no other structure of this formula, so none was compared.", "r²SCAN binds monovalent Cu in halides too weakly against divalent Cu and the metal, by 0.3 to 0.5 eV for each Cu atom in our tests against measurement. So it makes the real CuCl, CuBr and CuI unstable, and halides with less Cu too stable.", "r²SCAN+rVV10 puts Cu's and Ag's filled d levels too high, so such a compound's gap is typically 0.6 to 1.1 eV too narrow, and can close."], "structure": {"cell": {"a": 10.157, "b": 9.553, "c": 15.527, "beta": 101.83}, "sites": [["N", "8f", 0.0696, 0.1869, 0.0023], ["N", "8f", 0.2282, 0.1425, 0.1152], ["H", "8f", 0.0248, 0.3611, 0.5662], ["H", "8f", 0.0674, 0.1934, 0.6159], ["H", "8f", 0.1052, 0.4263, 0.7962], ["H", "8f", 0.1182, 0.0299, 0.9147], ["H", "8f", 0.1323, 0.2465, 0.5229], ["H", "8f", 0.1422, 0.2435, 0.788], ["H", "8f", 0.178, 0.4723, 0.4392], ["H", "8f", 0.2414, 0.3736, 0.7481], ["Cu", "4e", 0, 0.2583, 0.25], ["C", "8f", 0.0457, 0.2515, 0.5543], ["C", "8f", 0.1219, 0.2277, 0.086], ["C", "8f", 0.143, 0.0765, 0.9794], ["C", "8f", 0.1844, 0.3488, 0.7985], ["C", "8f", 0.242, 0.0487, 0.0503], ["S", "8f", 0.0677, 0.3629, 0.1416], ["Br", "4e", 0, 1.0079, 0.25]], "relaxed_in": "r²SCAN+rVV10", "before_relaxation": {"source": "a measured one from the Crystallography Open Database", "space_group": "C2/c", "cell": {"a": 10.385, "b": 9.583, "c": 16.002, "beta": 104.15}, "sites": [["N", "8f", 0.0577, 0.1939, 0.0009], ["N", "8f", 0.2158, 0.1484, 0.113], ["H", "8f", 0.0436, 0.3534, 0.5635], ["H", "8f", 0.0781, 0.21, 0.6108], ["H", "8f", 0.1195, 0.4031, 0.799], ["H", "8f", 0.1214, 0.0484, 0.9239], ["H", "8f", 0.134, 0.2459, 0.5308], ["H", "8f", 0.1716, 0.2534, 0.7853], ["H", "8f", 0.1991, 0.4981, 0.4494], ["H", "8f", 0.2434, 0.3853, 0.7603], ["Cu", "4e", 0, 0.246, 0.25], ["C", "8f", 0.0595, 0.2561, 0.5559], ["C", "8f", 0.1078, 0.2296, 0.0841], ["C", "8f", 0.135, 0.0907, 0.9776], ["C", "8f", 0.1973, 0.348, 0.8005], ["C", "8f", 0.2333, 0.063, 0.0472], ["S", "8f", 0.0487, 0.3582, 0.1396], ["Br", "4e", 0, 0.997, 0.25]]}}, "values": {"formation_energy_eV_per_atom": -0.114, "energy_above_hull_meV_per_atom": 185, "cohesive_energy_eV_per_atom": 4.39, "band_gap_eV": 3.13, "gap_is_direct": true, "least_direct_gap_eV": 3.13, "density_g_per_cm3": 1.8, "volume_Å3_per_atom": 10.84, "magnetic_order": "none", "covalent_groups_of_non_metals_per_formula_unit": {"C5H8N2S": 2}, "dimensions_of_bonding": 0, "is_polar": false, "nearest_neighbours_Å": {"H–C": 1.08, "N–C": 1.35, "C–S": 1.71, "Cu–S": 2.19, "Cu–Br": 2.39}, "neighbours": {"N1 and N2": "3 C at 1.35 to 1.45 Å", "H1, H2, H3, H4, H5, H6, H7 and H8": "1 C at 1.08 to 1.09 Å", "Cu": "2 S at 2.19 Å and 1 Br at 2.39 Å [CuS₂Br trigonal plane]", "C1 and C4": "3 H at 1.09 Å and 1 N at 1.45 Å", "C2": "2 N at 1.35 and 1.36 Å (106° apart) and 1 S at 1.71 Å", "C3 and C5": "1 H at 1.08 Å, 1 C at 1.36 Å and 1 N at 1.38 Å (C–C–N 107°)", "S": "1 C at 1.71 Å and 1 Cu at 2.19 Å (C–S–Cu 103°)", "Br": "1 Cu at 2.39 Å"}, "lowest_mixture_of_other_formulas": [{"formula": "(NH4)2S", "space_group": "Fm-3m", "share_of_atoms": 0.431, "formation_energy_eV_per_atom": -0.377, "structure_is_from": "OQMD"}, {"formula": "C", "share_of_atoms": 0.292}, {"formula": "NH4Br", "space_group": "P-43m", "share_of_atoms": 0.176, "formation_energy_eV_per_atom": -0.6, "structure_is_from": "the Materials Project"}, {"formula": "Cu3S2", "space_group": "P-42_1m", "share_of_atoms": 0.049, "formation_energy_eV_per_atom": -0.267, "structure_is_by_analogy": true}, {"formula": "NH3", "space_group": "P2_13", "share_of_atoms": 0.039, "formation_energy_eV_per_atom": -0.365, "structure_is_from": "the Materials Project"}, {"formula": "CH4", "space_group": "I-43m", "share_of_atoms": 0.012, "formation_energy_eV_per_atom": -0.258, "structure_is_from": "the Materials Project"}], "energy_above_that_mixture_meV_per_atom": 185}, "measured": ["Measured at 168 K: a = 10.385 Å, b = 9.583 Å, c = 16.002 Å and β = 104.15° (Kimani et al., Dalton transactions, 2011; COD 7015794). The relaxed volume is 4.5% smaller. In the measured cell, the relaxed fractional coordinates put every atom but H within 0.20 Å of its measured place, and every H within 0.35 Å. A measured place of H is often rough, above all where it was found with X-rays, which hardly see H and put it too near the atom that it is bonded to."], "notes_on_the_results": {"notes": ["DFT reaches this structure both by itself and after a learned potential has taken the relaxation's first steps. No distortion of lower symmetry was looked for, except any that an order of spins or orbitals brings, so the crystal may be unstable against one.", "The strongest bonds, judged by their lengths, form separate CuC₁₀N₄H₁₆S₂Br groups, and the shortest contact between those is H–H at 2.32 Å. Between atoms other than H it is C–C at 3.35 Å.", "The formation energy is relative to N₂ molecules, H₂ molecules, fcc Cu, graphite, orthorhombic S₈ and solid Br₂.", "No moments survive from a start with parallel spins.", "The band gap is direct, at Γ. The valence bands are as high at a point near k = (0, 0.44, 0), to within 0.01 eV. Here k is in the reciprocal axes of the conventional cell."]}, "run_times": {"relaxation_and_ground_state": ["The learned potential PET-MAD, first guess at the structure, which DFT may not use (68 atoms): 38 s on 4 vCPUs (AMD EPYC).", "r²SCAN+rVV10 single point, 2 runs (68 atoms, 16 k-points, spin-polarised): 16 to 18 s each on 16 vCPUs.", "r²SCAN+rVV10 relaxation, 4 runs (68 atoms): from 10 s (9 k-points, 4 steps) to 51 s (16 k-points, 16 steps) on 16 vCPUs (AMD EPYC), summing to 97 s.", "r²SCAN+rVV10 single point with band energies, 2 runs (68 atoms, 16 k-points): 14 s (bands at 15 k-points) and 23 s (bands at 52 k-points) on 16 vCPUs (AMD EPYC).", "Together these used 47 vCPU-minutes."]}}